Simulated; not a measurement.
{"formula": "GaPO3S", "space_group": "P1", "property": "relaxed structure and formation energy", "method": {"name": "r²SCAN", "program": "dft", "known_error": "On oxides and halides in our tests, it missed measured formation enthalpies by 0.07 eV per atom and volumes by 1% on average. Its competing phases and elements may have used one too. Put on one zero, their energies agreed within 0.13 meV per atom in nine of ten, but about one magnetic run in fifty ended in another state."}, "notes": ["A learned potential took the relaxation's first steps, and DFT finished it. No distortion of lower symmetry was looked for, except any that an order of spins or orbitals brings, so the crystal may be unstable against one.", "The hull is built from a list of measured and predicted phases of these elements, in the same method. Most of those were relaxed by a learned potential and then loosely by DFT, which in a few left the potential's cell as it was.", "A label such as O1 counts that element's sites, in the structure's order.", "Our list of phases has no other structure of this formula, so none was compared.", "The gap in r²SCAN is typically 20 to 30% too narrow, by our tests."], "structure": {"cell": {"a": 4.85, "b": 5.02, "c": 5.343, "alpha": 113.94, "beta": 92.69, "gamma": 117.66}, "sites": [["Ga", "1a", 0, 0, 0], ["P", "1a", 0.7447, 0.4918, 0.2382], ["O", "1a", 0.4117, 0.2733, 0.2646], ["O", "1a", 0.7332, 0.7451, 0.1532], ["O", "1a", 0.8479, 0.2773, 0.0122], ["S", "1a", 0.1071, 0.7341, 0.6072]], "relaxed_in": "r²SCAN", "before_relaxation": {"source": "a calculated one from the Open Quantum Materials Database", "space_group": "P1", "cell": {"a": 4.756, "b": 5.035, "c": 5.167, "alpha": 113.1, "beta": 93.01, "gamma": 117.31}, "sites": [["Ga", "1a", 0, 0, 0], ["P", "1a", 0.7447, 0.4919, 0.2414], ["O", "1a", 0.414, 0.2788, 0.2876], ["O", "1a", 0.7124, 0.7346, 0.1457], ["O", "1a", 0.8416, 0.2743, 0.0005], ["S", "1a", 0.1287, 0.7421, 0.6084]]}}, "values": {"formation_energy_eV_per_atom": -1.82, "energy_above_hull_meV_per_atom": 57, "cohesive_energy_eV_per_atom": 4.77, "band_gap_eV": 4.27, "gap_is_direct": false, "least_direct_gap_eV": 4.44, "density_g_per_cm3": 2.98, "volume_Å3_per_atom": 16.79, "magnetic_order": "none", "dimensions_of_bonding": 3, "is_polar": true, "nearest_neighbours_Å": {"P–O": 1.53, "Ga–O": 1.84, "P–S": 2.05}, "neighbours": {"Ga": "3 O (2 at 1.84 and 1 at 1.87 Å) and 1 S at 2.22 Å [GaO₃S tetrahedron, angles 101 to 120°]", "P": "3 O (1 at 1.53 and 2 at 1.54 Å) and 1 S at 2.05 Å", "O1": "1 P at 1.53 Å and 1 Ga at 1.87 Å (P–O–Ga 130°)", "O2": "1 P at 1.54 Å and 1 Ga at 1.84 Å (P–O–Ga 132°)", "O3": "1 P at 1.54 Å and 1 Ga at 1.84 Å (P–O–Ga 134°)", "S": "1 P at 2.05 Å and 1 Ga at 2.22 Å (P–S–Ga 114°)"}, "lowest_mixture_of_other_formulas": [{"formula": "GaP3O9", "space_group": "Cc", "share_of_atoms": 0.722, "formation_energy_eV_per_atom": -2.287, "structure_is_from": "the Materials Project"}, {"formula": "Ga2S3", "space_group": "Cc", "share_of_atoms": 0.278, "formation_energy_eV_per_atom": -0.813, "structure_is_from": "the Materials Project"}], "energy_above_that_mixture_meV_per_atom": 57}, "notes_on_the_results": {"notes": ["Through its 3 O and 1 S, Ga shares corners with 4 P. Through its 3 O and 1 S, P shares corners with 4 Ga.", "The formation energy is relative to α-Ga, black P (measured enthalpies usually start from red P or else from white P, which lies higher), O₂ molecules and orthorhombic S₈.", "No moments survive from a start with parallel spins.", "The band gap is indirect, from the zone-boundary point k = (0.5, 0, −0.5) to Γ. The least direct gap lies at Γ. Here k is in the reciprocal axes of the conventional cell."]}, "run_times": {"relaxation_and_ground_state": ["The learned potential PET-MAD, first guess at the structure, which DFT may not use (6 atoms): 13 s on 4 vCPUs (AMD EPYC).", "r²SCAN single point, 2 runs (6 atoms): 12 s (100 k-points, spin-polarised) and 20 s (432 k-points) on 4 vCPUs (AMD EPYC).", "r²SCAN relaxation (6 atoms, 100 k-points, 7 steps): 17 s on 4 vCPUs (AMD EPYC).", "r²SCAN single point with band energies, 2 runs (6 atoms, 100 k-points): 9 s (bands at 29 k-points) and 18 s (bands at 322 k-points) on 4 vCPUs (AMD EPYC).", "Together these used 5.9 vCPU-minutes."]}}